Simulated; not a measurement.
{"step": "SiBr2I* → SiBrI* + Br*", "face": "C49-TiSi₂(021)", "about": "Part of a network of reactions for the thermal atomic layer deposition of TiSi2 on itself. The slab was cut from the crystal at rev-vdW-DF2's lattice (a = 3.537, b = 13.585, c = 3.572 Å), and is 8.6 Å thick, with its lowest 56% of atoms held and Si outermost. In rev-vdW-DF2 it had the lowest surface energy, by only 0.1%, of 34 endings of 9 low-index faces that aren't polar, each in its smallest cell, at chemical potentials midway between those of the film's equilibria with its two neighbouring solids. In rev-vdW-DF2's tests of this slab with Cl, CO and an adatom, a finer k-mesh than the energies' moved an energy of adsorption by up to 0.010 eV (0.7%), a wider cell (where the site was the same) by 0.01 eV (0.8%), and more held layers by 0.04 eV (3.3%), where the percentages are of those energies' mean size. By rev-vdW-DF2's static energies this ending would take up more Si even at the film's Si-poor limit, so a lone fragment here binds to a face that would probably be partly covered. The solid TiSi2 of a cycle's reactions is the usual form, against which this one's static energy is -0.015 eV an atom in rev-vdW-DF2. The film is taken to be this form of the crystal, though it may grow in another, or be amorphous.", "method": "Plane-wave PAW DFT in our DFT code. rev-vdW-DF2 made the structures and vibrations, from starts that learned potentials proposed, and r²SCAN+rVV10, optB88-vdW and RPBE are single points on those structures. optB88-vdW is close kin to rev-vdW-DF2, so their agreement shows little, and RPBE has no dispersion, so it binds large fragments too weakly. A star marks what is adsorbed. Each fragment is alone in its cell on a clean face, where a film that grows is crowded and rough. Energies are electronic, with no zero-point energy unless they say so. The slab is Ti30Si60, with its lowest 50 atoms held, in a cell of 1.36 nm² by 25 Å, with a dipole correction. Its k-mesh is 2×2 shifted for structures and 3×3 for energies, which are extrapolated from a Gaussian smearing of 0.2 eV. Each energy had a search for lower electronic states. rev-vdW-DF2's also tested for a magnet, and the other methods have spin only where it found one. Wavenumbers are with the slab held still, so by the reduced mass the stretch of a bond to one of its atoms is too low, by up to about half where that atom is much the lighter. Reactants and products are each at their lowest found, and apart, from runs that aren't among those timed here. Atoms count as bonded within 1.22 times the sum of their covalent radii plus 0.1 Å, and hollows of different stacking aren't told apart.", "search": "The learned potential PET-MAD began 18 scans and 40 guesses with the bonds half made, and refined the lowest, which it also tried at 24 other places. Another learned potential climbed from 32 copies of the lowest tops. A second search began from a low pose of SiBr2I* that DFT had relaxed, and DFT also tried pulling that apart. DFT tried 3 of the lowest paths, and a lower one may exist. Moves between sites and conformers are taken to be faster than the step. One calculator jumped between all these structures, which is the likely cause of any warning on its trajectory's energy.", "known_errors": ["Against 15 barriers of small molecules on Ru, Rh, Ir and NiAl, derived from measurements (three are those of functionals that match molecular beams, one of them RPBE), the mean absolute error was 0.41 eV (46% of the mean size) in rev-vdW-DF2, 0.50 (55%) in r²SCAN+rVV10, 0.35 (39%) in optB88-vdW and 0.16 (18%) in RPBE. On average rev-vdW-DF2 put the 7 from the gas 0.56 eV (77%) too low, the 5 splittings on the surface 0.29 eV (31%) too low and the 3 recombinations 0.28 eV (22%) too high. In rev-vdW-DF2, 29 differences between them of over 0.2 eV (0.87 on average) were 58% off, and 86% had the right sign. So rev-vdW-DF2 missed our pass mark (0.2 eV and 25%, with differences under 50% off and 85% right in sign). RPBE met it. Trends between faces are barely tested. No measured case had a halogen, a precursor or a large ligand, or was on Mo or a silicide.", "A random 162 steps were searched again on PET-MAD alone, about three times as hard and from another seed. In rev-vdW-DF2 its top was over 0.1 eV lower (about 14% of a typical barrier) in 24, and that much higher in 11. Only 10 of the lower ones were converged saddles that lead to the products, and those were at most 0.5 eV lower.", "As a test of the program alone, VASP made r²SCAN+rVV10 single points on the same structures for 1099 steps of smaller fragments without spin. Its barriers differed from our DFT code's by a mean 0.004 eV (0.6% of their mean size), and by at most 0.03."], "outcome": "The top is a saddle that was converged on DFT's forces, with a negative curvature along its mode. DFT relaxations from its two sides gave the structures before and after it. Those could stop at 0.05 eV/Å, so either may be a shelf and no true minimum.", "reaction_energy_eV": {"rev-vdW-DF2": -0.53, "r²SCAN+rVV10": -0.62, "optB88-vdW": -0.5, "RPBE": -0.71, "range": "0.21 eV, 36% of their mean size (0.12 eV without RPBE)", "signs": "agree"}, "in_rev-vdW-DF2": {"apart": {"SiBr2I*": "Si to 1 Si and 1 Ti; Br to 1 Si and 2 Ti; I to 1 Si and 1 Ti", "Br*": "Br to 1 Si and 1 Ti", "SiBrI*": "Si to 1 Si and 1 Ti; I to 1 Si and 1 Ti"}, "along_the_path": {"before": {"eV_against_the_top_on_the_structures_mesh": -0.2, "parting_Si2–Br3_Å": 2.43, "bonded": "Si to 1 Si; Br to 2 Ti"}, "top": {"eV_against_the_top_on_the_structures_mesh": 0.0, "parting_Si2–Br3_Å": 3.1, "bonded": "Si to 1 Si; Br to 1 Si and 2 Ti"}, "after": {"eV_against_the_top_on_the_structures_mesh": -0.86, "parting_Si2–Br3_Å": 4.94, "bonded": "Si to 2 Si and 1 Ti; Br to 1 Si and 2 Ti; I to 1 Si"}}, "at_the_top": {"bonds_to_the_slab_Å": {"Si2–Si(s)": [2.28], "Br3–Ti(s)": [2.73, 2.76], "Br3–Si(s)": [2.82]}, "own_bonds_Å": {"Br1–Si2": 2.23, "Si2–I4": 2.45}, "bader_charge_e": -0.73, "bader_charges_e": {"Br1": -0.61, "Si2": 0.84, "Br3": -0.57, "I4": -0.39}, "work_function_eV": {"clean": 4.95, "with_it": 4.69}, "d_band_centre_of_the_bonded_atoms_when_clean_eV": 1.01, "largest_move_of_a_slab_atom_Å": 1.18, "wavenumbers_cm-1": "105i 19 22 25 54 66 85 94 124 131 401 425", "structure_Å": "Br1 0.00 0.00 3.05; Si2 1.79 -0.06 1.72; Br3 1.97 2.96 1.09; I4 3.77 -0.11 3.15; Si(s) 1.42 -0.30 -0.51; Ti(s) 3.19 1.78 -1.04; Ti(s) 0.52 4.03 -0.99; Si(s) 3.73 5.04 0.33"}}, "doubts": ["Some of these results are doubtful; see the notes after them."], "notes_on_the_results": {"doubts": ["SiBr2I* moves an atom of the slab by 1.18 Å, so it doesn't simply lie on the face as that was cut.", "SiBr2I* is 0.32 eV higher in rev-vdW-DF2 in the lowest pose found with no bond past the usual limit.", "The top moves an atom of the slab by 1.18 Å, so it doesn't simply lie on the face as that was cut."]}, "run_times": ["a search for a fragment's poses with the learned potential PET-MAD (94 atoms): 693 s on 16 vCPUs (Intel Xeon).", "a search for a step's saddles with the learned potential PET-MAD, 2 runs (94 atoms): 705 to 1,212 s each on 16 vCPUs (Intel Xeon).", "rev-vdW-DF2 search for a saddle and its ends in our DFT code, with the learned potential PET-MAD choosing the steps, 4 runs (94 atoms): 656 to 4,674 s each on 16 vCPUs (AMD EPYC, Intel Xeon).", "rev-vdW-DF2 relaxation of a slab in our DFT code (90 atoms): 52 s on 16 vCPUs (Intel Xeon).", "rev-vdW-DF2 single point on a slab in our DFT code, with a search for lower electronic states, 3 runs (90 to 94 atoms): 31 to 477 s each on 16 vCPUs (AMD EPYC, Intel Xeon).", "r²SCAN+rVV10 single point on a slab in our DFT code, with a search for lower electronic states, 2 runs (90 to 94 atoms): 119 to 185 s each on 16 vCPUs (AMD EPYC).", "optB88-vdW single point on a slab in our DFT code, with a search for lower electronic states, 2 runs (90 to 94 atoms): 33 to 61 s each on 16 vCPUs (AMD EPYC).", "RPBE single point on a slab in our DFT code, with a search for lower electronic states, 2 runs (90 to 94 atoms): 44 to 51 s each on 16 vCPUs (AMD EPYC, Intel Xeon).", "searches for saddles and their ends with a learned potential, and not DFT (94 atoms): 22 s on one shared H100.", "rev-vdW-DF2 force constants of an adsorbate by finite differences in our DFT code (94 atoms): 417 s on 16 vCPUs (AMD EPYC)."]}